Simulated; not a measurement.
{"formula": "Bi2Pt2O7", "space_group": "Fd-3m", "property": "electronic permittivity and Born charges", "method": {"name": "HSE06 perturbation theory, with the ions held, on the structure from r²SCAN", "program": "dft", "known_error": "In our tests of HSE06 on 19 crystals without moments, the electronic permittivity was typically 2% from the measured one, and at worst 35% too low."}, "notes": ["The indices and the reflectance, at normal incidence, hold well below the gap and above the vibrations, and the polarisability is by Clausius and Mossotti's relation.", "Tensors have x along a and y in the plane of a and b, and a Born tensor is that of the atom at its site's listed position, with a row for each direction of the field. An element's sites are numbered in the structure's order.", "The structure's stability wasn't tested in HSE06.", "The remaining notes are on the crystal's structure and ground state.", "The ground state's two gaps alone don't show whether spin–orbit coupling has inverted the bands.", "With spin–orbit coupling a gap in r²SCAN is usually too narrow, unless the bands are inverted, so it needn't be nearer the real one than the gap without."], "caution": "Some of these results are doubtful; see the notes after them.", "values": {"electronic_permittivity": 7.33, "refractive_index": 2.71, "principal_refractive_indices": [2.708, 2.708, 2.708], "birefringence": 0.0, "reflectance_below_the_gap": 0.212, "electronic_polarisability_Å3_per_formula_unit": 22.9, "electronic_permittivity_tensor": [[7.33, 0, 0], [0, 7.33, 0], [0, 0, 7.33]], "born_charges_e": [{"site": "Bi", "mean": 4.95, "tensor": [[4.95, 0.3, 0.3], [0.3, 4.95, 0.3], [0.3, 0.3, 4.95]]}, {"site": "Pt", "mean": 2.79, "tensor": [[2.79, -0.83, -0.83], [-0.83, 2.79, -0.83], [-0.83, -0.83, 2.79]]}, {"site": "O1", "mean": -3.27}, {"site": "O2", "mean": -2.03, "tensor": [[-1.61, 0, 0], [0, -2.25, -0.69], [0, -0.69, -2.25]]}]}, "structure": {"origin_choice": 2, "cell": {"a": 10.423}, "sites": [["Bi", "16c", 0, 0, 0], ["Pt", "16d", 0.5, 0.5, 0.5], ["O", "8a", 0.125, 0.125, 0.125], ["O", "48f", 0.4183, 0.125, 0.125]], "relaxed_in": "r²SCAN", "starting_structure": "a calculated one from the Materials Project"}, "ground_state": {"method": "r²SCAN", "program": "dft", "energy_above_hull_meV_per_atom": 11, "magnetic_order": "none"}, "notes_on_the_results": {"notes": ["Where the gap without exact exchange is narrow or closed, as it is here, HSE06's electronic permittivity can be far off. In our test on PbS, as HSE06 relaxed it, it was 24% too low.", "Spin–orbit coupling may invert the bands, and these values, which leave it out, could then be far off.", "The remaining notes are on the crystal's structure and ground state.", "In our tests on compounds of Rh, Ir, Pd, Pt or Au with oxygen or a halogen, so narrow a gap in r²SCAN was typically 45 to 65% narrower than HSE06's, which may itself be too wide."]}, "run_times": {"this_property": ["HSE06 single point (22 atoms, 3×3×3 k-mesh): 14 s on 16 vCPUs (AMD EPYC).", "HSE06 DFPT permittivity and Born charges with their ground state (22 atoms, 3×3×3 k-mesh, 4×4×4 k-mesh for the field's response in a reduced basis, 2×2×2 k-mesh for the exact exchange in that response): 8.3 min on 32 vCPUs (AMD EPYC).", "Together these used 4.5 vCPU-hours."]}}